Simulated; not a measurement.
{"formula": "CaAg(SO4)2", "space_group": "P-1", "property": "electric field gradients and quadrupole couplings", "method": {"name": "r²SCAN", "program": "dft", "known_error": "In our tests on 74 crystals, none a known magnet or with a U, 83 quadrupole couplings lay typically 10% from the measured ones, but small ones can be far off, and in four salts with nearly degenerate d orbitals Fe's Mössbauer splittings were mostly 1.6 to 3 times too large."}, "notes": ["The gradients are for atoms at rest. Vzz is the tensor's principal value of largest size. A coupling is the size of eQVzz/h, for the isotope's tabulated quadrupole moment Q (Stone, IAEA, INDC(NDS)-0833, 2021). A site's number counts its element's sites in the structure's order.", "The gradients are those of the magnetic state, whose order, uneven filling of the orbitals or slight distortion can give a site a gradient or an asymmetry that the structure's symmetry forbids. Where it makes a site's atoms differ, the largest is given. An NQR line leaves out the hyperfine field of that order, which would split it.", "The remaining notes are on the crystal's structure and ground state.", "r²SCAN can choose the wrong magnetic order, or give one to a crystal that really has none."], "caution": "The crystal's structure or ground state is in some doubt; see the notes after the results.", "structure": {"cell": {"a": 5.144, "b": 5.374, "c": 6.623, "alpha": 77.95, "beta": 69.29, "gamma": 68.61}, "sites": [["Ag", "1a", 0, 0, 0], ["Ca", "1g", 0, 0.5, 0.5], ["S", "2i", 0.4022, 0.871, 0.3057], ["O", "2i", 0.2674, 0.2357, 0.7689], ["O", "2i", 0.2905, 0.7503, 0.1799], ["O", "2i", 0.2971, 0.7714, 0.5326], ["O", "2i", 0.3071, 0.162, 0.2645]], "relaxed_in": "r²SCAN", "starting_structure": "a calculated one from the Alexandria database"}, "values": {"sites": {"Ag": {"Vzz_1e21_V_per_m2": 4.34, "asymmetry": 0.71}, "Ca": {"Vzz_1e21_V_per_m2": -2.39, "asymmetry": 0.1, "isotope": "43Ca", "quadrupole_coupling_size_MHz": 2.36, "highest_NQR_line_MHz": 0.505}, "S": {"Vzz_1e21_V_per_m2": -2.27, "asymmetry": 0.65, "isotope": "33S", "quadrupole_coupling_size_MHz": 3.8, "highest_NQR_line_MHz": 2.03}, "O1": {"Vzz_1e21_V_per_m2": 13.4, "asymmetry": 0.49, "Vzz_axis": "towards a neighbouring S", "isotope": "17O", "quadrupole_coupling_size_MHz": 8.31, "highest_NQR_line_MHz": 2.39}, "O2": {"Vzz_1e21_V_per_m2": 13.3, "asymmetry": 0.57, "Vzz_axis": "towards a neighbouring S", "isotope": "17O", "quadrupole_coupling_size_MHz": 8.22, "highest_NQR_line_MHz": 2.33}, "O3": {"Vzz_1e21_V_per_m2": 12.6, "asymmetry": 0.04, "Vzz_axis": "towards a neighbouring S", "isotope": "17O", "quadrupole_coupling_size_MHz": 7.78, "highest_NQR_line_MHz": 2.33}, "O4": {"Vzz_1e21_V_per_m2": 12.9, "asymmetry": 0.12, "Vzz_axis": "towards a neighbouring S", "isotope": "17O", "quadrupole_coupling_size_MHz": 7.97, "highest_NQR_line_MHz": 2.39}}}, "ground_state": {"method": "r²SCAN", "program": "dft", "energy_above_hull_meV_per_atom": 36, "magnetic_order": "antiferromagnetic", "kind_of_order_is_decided_in_this_method": false}, "notes_on_the_results": {"notes": ["By Löwdin's projections, O1's p orbital along the axis of Vzz holds 1.44 electrons, and the two across it 1.77 each on average; O2's p orbital along the axis of Vzz holds 1.45 electrons, and the two across it 1.77 each on average; O4's p orbital along the axis of Vzz holds 1.45 electrons, and the two across it 1.77 each on average. These counts move charge from anions to cations, so they compare only between sites with like neighbours, and to about 0.03 electron. In our tests such counts followed large changes of a gradient, but not always those of about 10%.", "The remaining notes are on the crystal's structure and ground state.", "The crystal's relaxation began in space group P-3m1 with 12 atoms in the primitive cell, and didn't keep that symmetry.", "The magnetic order is undecided, since the states that were compared may fill their orbitals differently.", "Against the structure on which the magnetic orders were first compared, the lowest one's relaxation strains the crystal by up to 6.4% and shifts atoms by up to 0.27 Å.", "Without a U, the gap in r²SCAN of a compound with moments on an open d shell can be several times too narrow."]}, "run_times": {"this_property": ["r²SCAN single point with electric field gradients (24 atoms, 144 k-points, spin-polarised): 52 s on 16 vCPUs (AMD EPYC).", "r²SCAN single point (24 atoms, 144 k-points, spin-polarised): 66 s on 16 vCPUs (AMD EPYC).", "Together these used 31 vCPU-minutes."]}}